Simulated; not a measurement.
{"formula": "Sc5Ni4Cu", "space_group": "P4/mmm", "property": "electric field gradients and quadrupole couplings", "method": {"name": "r²SCAN", "program": "dft", "known_error": "In our tests on 74 crystals, 83 quadrupole couplings of various elements lay typically 10% from the measured ones, and within 25% four times in five, though small ones can be far off."}, "notes": ["The gradients are for atoms at rest. Vzz is the tensor's principal value of largest size. A coupling is the size of eQVzz/h, for the isotope's tabulated quadrupole moment Q (Stone, IAEA, INDC(NDS)-0833, 2021). A site's number counts its element's sites in the structure's order."], "caution": "Some of these results are doubtful; see the notes after them.", "structure": {"cell": {"a": 3.168, "c": 15.792}, "sites": [["Sc", "1a", 0, 0, 0], ["Sc", "2g", 0, 0, 0.1972], ["Sc", "2g", 0, 0, 0.3945], ["Ni", "2h", 0.5, 0.5, 0.0982], ["Ni", "2h", 0.5, 0.5, 0.2956], ["Cu", "1d", 0.5, 0.5, 0.5]], "relaxed_in": "r²SCAN", "starting_structure": "a calculated one from the Alexandria database"}, "values": {"sites": {"Sc1": {"Vzz_1e21_V_per_m2": 0.59, "asymmetry": 0.0, "isotope": "45Sc", "quadrupole_coupling_size_MHz": 3.12, "highest_NQR_line_MHz": 0.669}, "Sc2": {"Vzz_1e21_V_per_m2": 0.42, "asymmetry": 0.0, "isotope": "45Sc", "quadrupole_coupling_size_MHz": 2.24, "highest_NQR_line_MHz": 0.481}, "Sc3": {"Vzz_1e21_V_per_m2": -0.37, "asymmetry": 0.0, "isotope": "45Sc", "quadrupole_coupling_size_MHz": 1.98, "highest_NQR_line_MHz": 0.425}, "Ni1": {"Vzz_1e21_V_per_m2": null}, "Ni2": {"Vzz_1e21_V_per_m2": null}, "Cu": {"Vzz_1e21_V_per_m2": 0.46, "asymmetry": 0.0, "Vzz_axis": "along c", "isotope": "63Cu", "quadrupole_coupling_size_MHz": 2.44, "highest_NQR_line_MHz": 1.22}}}, "ground_state": {"method": "r²SCAN", "program": "dft", "energy_above_hull_meV_per_atom": 1, "magnetic_order": "none"}, "notes_on_the_results": {"notes": ["In 10²¹ V/m², Vzz comes out as −0.01 (asymmetry 0.00) at Ni1 and +0.23 (asymmetry 0.00) at Ni2. That isn't given as a value, since it changes much with the k-points.", "At Cu, a coarser mesh of k-points changes the gradient by 5%.", "By Löwdin's projections, Cu's d orbitals hold 9.69 electrons, and dxy + dx²−y² − (dxz + dyz)/2 − dz² is 0.00, with z along the axis of Vzz. These counts move charge from anions to cations, so they compare only between sites with like neighbours, and to about 0.03 electron. A positive imbalance makes Vzz more positive, but uneven p orbitals, which aren't counted, often outweigh it.", "At Sc1, Sc2 and Sc3, a coarser mesh of k-points may change the gradient by up to a quarter, or by 0.04 × 10²¹ V/m² where it is small."]}, "run_times": {"this_property": ["r²SCAN single point with electric field gradients (10 atoms, 2,592 k-points): 20 s on 16 vCPUs (AMD EPYC).", "r²SCAN single point with electric field gradients (10 atoms, 1,176 k-points): 29 s on 4 vCPUs (AMD EPYC).", "r²SCAN single point (10 atoms, 576 k-points): 31 s on 4 vCPUs (AMD EPYC).", "Together these used 9.3 vCPU-minutes."]}}